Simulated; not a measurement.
{"formula": "KRhF5", "space_group": "Imma", "property": "magnetic ground state among collinear orders", "method": {"name": "r²SCAN", "program": "dft", "known_error": "On insulators without a U in our tests, it told rightly whether a magnet has a net moment or is an antiferromagnet in 124 of 135, missed measured ordered moments by 0.4 μB on average, and gave an order to 9 of 22 that really have none. Its competing phases and elements may have used any of our builds. Put on one zero, their energies agreed within 0.13 meV per atom in nine of ten, but about one magnetic run in fifty ended in another state."}, "notes": ["The moments are spins alone, and a site's is that within a sphere whose radius is about 0.4 of its atom's shortest bond. That holds only a third to three quarters of a 4d or 5d ion's spin.", "A label such as F2 counts that element's sites, in the structure's order."], "caution": "Some of these results are doubtful; see the notes after them.", "structure": {"cell": {"a": 7.459, "b": 7.807, "c": 7.681}, "sites": [["K", "4e", 0, 0.25, 0.7186], ["Rh", "4c", 0.25, 0.25, 0.25], ["F", "4e", 0, 0.25, 0.338], ["F", "8g", 0.25, 0.0077, 0.25], ["F", "8i", 0.194, 0.25, 0.0105]], "relaxed_in": "r²SCAN", "starting_structure": "a calculated one from the Alexandria database"}, "values": {"magnetic_order": "antiferromagnetic", "kind_of_order_is_decided_in_this_method": true, "net_moment_μB_per_formula_unit": 0.0, "site_moments_μB": {"Rh": [0.56, -0.56], "F2": [0.07, -0.07], "F3": [0.07, -0.07]}, "list_of_orders": [{"order": "the ground state's order (spins opposed in all of the Rh–Rh pairs at 3.73 Å and all at 5.48 Å)", "energy_meV_per_magnetic_atom": -6.1}, {"order": "spins opposed in half of the Rh–Rh pairs at 3.73 Å and all at 5.48 Å", "energy_meV_per_magnetic_atom": -5.5}, {"order": "spins opposed in none of the Rh–Rh pairs at 3.73 Å and all at 5.48 Å", "energy_meV_per_magnetic_atom": -4.7}, {"order": "spins opposed in all of the Rh–Rh pairs at 3.73 Å and half at 5.48 Å", "energy_meV_per_magnetic_atom": -3.8}, {"order": "parallel spins", "energy_meV_per_magnetic_atom": 0}]}, "ground_state": {"method": "r²SCAN", "program": "dft", "energy_above_hull_meV_per_atom": 15}, "notes_on_the_results": {"notes": ["By their coarse meshes of k-points, the list's energies can be several meV off.", "The crystal lies 15 meV per atom above another structure of this formula, one built by analogy in space group P2_12_12_1.", "Spins are opposed in all of the Rh–Rh pairs at 3.73 Å. The spins form alternating (110) layers, 2.7 Å apart. The pairs that F bridges at over 140° are Rh–F–Rh at 3.73 Å (140°), all opposed.", "This is the lowest state found from nine collinear starts. The list's distances and energies, per Rh, are from rougher runs with fewer k-points, on the structure relaxed from parallel spins. With the full k-points, and relaxed only where that promised a gain, this state lies 6.1 meV per Rh below parallel spins. Relaxing this order promised next to no gain, so its structure is the one to which the parallel start relaxed. The list leaves out further states, from −3.2 up.", "Without a U, the gap in r²SCAN of a compound with moments on an open d shell can be several times too narrow.", "The ground state leaves out spin–orbit coupling, which is strong on Rh, and can change or remove the moments, and with them the order and any gap."]}}